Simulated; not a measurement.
{"formula": "Sc3NiGa3", "space_group": "C2/m", "property": "electric field gradients and quadrupole couplings", "method": {"name": "r²SCAN", "program": "our DFT code", "known_error": "In our tests on 74 crystals, 83 quadrupole couplings of various elements lay typically 10% from the measured ones, and within 25% four times in five, though small ones can be far off."}, "notes": ["The gradients are for atoms at rest. Vzz is the tensor's principal value of largest size. A coupling is the size of eQVzz/h, for the isotope's tabulated quadrupole moment Q (Stone, IAEA, INDC(NDS)-0833, 2021). A site's number counts its element's sites in the structure's order.", "The gradient at Ni is less sure than the known error says. In our repeats of gradients over 0.3 × 10²¹ V/m² that passed our other checks, our DFT code's and VASP's sizes differed by over a quarter at 17 of 48 sites of Ni and 12 of 44 of Ir, against 4% of all others."], "caution": "Some of these results are doubtful; see the notes after them.", "structure": {"cell": {"a": 9.976, "b": 4.048, "c": 13.334, "beta": 109.38}, "sites": [["Sc", "4i", 0.0302, 0, 0.3837], ["Sc", "4i", 0.1028, 0, 0.9226], ["Sc", "4i", 0.2371, 0, 0.2345], ["Ni", "4i", 0.2563, 0, 0.6097], ["Ga", "4i", 0.3572, 0, 0.4592], ["Ga", "4i", 0.3854, 0, 0.9232], ["Ga", "4i", 0.4722, 0, 0.7648]], "relaxed_in": "r²SCAN", "starting_structure": "a calculated one from the Alexandria database"}, "values": {"sites": {"Sc1": {"Vzz_1e21_V_per_m2": -1.32, "asymmetry": 0.5, "isotope": "45Sc", "quadrupole_coupling_size_MHz": 7.02, "highest_NQR_line_MHz": 1.46}, "Sc2": {"Vzz_1e21_V_per_m2": -0.96, "asymmetry": 0.99, "isotope": "45Sc", "quadrupole_coupling_size_MHz": 5.11, "highest_NQR_line_MHz": 0.981}, "Sc3": {"Vzz_1e21_V_per_m2": -1.19, "asymmetry": 0.86, "isotope": "45Sc", "quadrupole_coupling_size_MHz": 6.33, "highest_NQR_line_MHz": 1.25}, "Ni": {"Vzz_1e21_V_per_m2": 3.15, "asymmetry": 0.09, "isotope": "61Ni", "quadrupole_coupling_size_MHz": 12.3, "highest_NQR_line_MHz": 6.17}, "Ga1": {"Vzz_1e21_V_per_m2": -6.66, "asymmetry": 0.82, "Vzz_axis": "along b", "isotope": "69Ga", "quadrupole_coupling_size_MHz": 27.6, "highest_NQR_line_MHz": 15.2}, "Ga2": {"Vzz_1e21_V_per_m2": 3.35, "asymmetry": 0.25, "Vzz_axis": "at 32° to its shortest bond (to Ga)", "isotope": "69Ga", "quadrupole_coupling_size_MHz": 13.8, "highest_NQR_line_MHz": 6.99}, "Ga3": {"Vzz_1e21_V_per_m2": 3.43, "asymmetry": 0.4, "Vzz_axis": "towards a neighbouring Ga", "isotope": "69Ga", "quadrupole_coupling_size_MHz": 14.2, "highest_NQR_line_MHz": 7.28}}}, "ground_state": {"method": "r²SCAN", "program": "our DFT code", "energy_above_hull_meV_per_atom": 13, "magnetic_order": "none"}, "notes_on_the_results": {"notes": ["By Löwdin's projections, Ga1's p orbital along the axis of Vzz holds 0.99 electrons, and the two across it 0.87 each on average; Ga2's p orbital along the axis of Vzz holds 0.80 electrons, and the two across it 0.98 each on average; Ga3's p orbital along the axis of Vzz holds 0.83 electrons, and the two across it 1.00 each on average. These counts move charge from anions to cations, so they compare only between sites with like neighbours, and to about 0.03 electron. In our tests an imbalance of under 0.2 electron followed the gradient poorly.", "At Sc1, Sc2, Sc3 and Ni, a coarser mesh of k-points may change the gradient by up to a quarter, or by 0.04 × 10²¹ V/m² where it is small.", "Where the asymmetry is near 1, Vzz's sign and axis say little."]}, "run_times": {"this_property": ["Our DFT code, r²SCAN single point with electric field gradients, 2 runs (14 atoms): 21 s (400 k-points) and 36 s (800 k-points) on 16 vCPUs (AMD EPYC).", "Our DFT code, r²SCAN single point (14 atoms, 400 k-points): 32 s on 16 vCPUs (AMD EPYC).", "Together these used 24 vCPU-minutes."]}}